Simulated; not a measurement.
{"formula": "H2Si2O3", "space_group": "R-3", "property": "Bader charges", "method": {"name": "r²SCAN+rVV10, with Bader's analysis of the density", "program": "our DFT code", "known_error": "In our tests on over 100 crystals, our DFT code's and VASP's mean charges of an element differed by 0.01 e in the median, and by about 0.3 e at most, in perchlorates, where our DFT code's match a calculation with all the electrons."}, "notes": ["A Bader charge is not an oxidation state: in a salt it's usually smaller, and in an alloy it also counts how the atoms share the space.", "Our own script averages the atoms' charges, and gives any maximum of the density on a bond between two like atoms of a non-metal or metalloid to those atoms.", "The remaining notes are on the crystal's structure and ground state.", "In a crystal of molecules, the gap in r²SCAN+rVV10 was typically 35 to 45% narrower than by G₀W₀ in our tests."], "structure": {"cell": {"a": 8.898, "c": 14.793}, "sites": [["H", "6c", 0, 0, 0.2189], ["H", "18f", 0.0061, 0.1662, 0.0734], ["Si", "6c", 0, 0, 0.3174], ["Si", "18f", 0.0092, 0.5553, 0.2275], ["O", "18f", 0.0081, 0.4135, 0.158], ["O", "18f", 0.0856, 0.8875, 0.6459]], "relaxed_in": "r²SCAN+rVV10", "starting_structure": "a measured one from the Crystallography Open Database"}, "values": {"mean_charges_e": {"H": -0.69, "Si": 3.23, "O": -1.69}, "mean_basin_volumes_Å3": {"H": 11.5, "Si": 3.4, "O": 18.3}}, "ground_state": {"method": "r²SCAN+rVV10", "program": "our DFT code", "energy_above_hull_meV_per_atom": 35, "magnetic_order": "none"}, "notes_on_the_results": {"notes": ["The remaining notes are on the crystal's structure and ground state.", "Its volume ends 6% smaller than in the measured structure from which it began. The calculation leaves out thermal and zero-point expansion."]}, "run_times": {"this_property": ["Our DFT code, r²SCAN+rVV10 single point with Bader charges (28 atoms, 162 k-points): 12 s on 16 vCPUs (AMD EPYC)."]}}